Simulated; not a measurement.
{"film": "amorphous Zn₂SiO₄", "gas": "HF", "bond": "Si–O", "reaction": "Si–O + HF → Si–F + H–O", "method": "Plane-wave PAW DFT in VASP 6.6.1, at Γ, in fixed periodic cells with one molecule and no spin. The learned potential PET-MAD, with D3(BJ), proposed paths from each bond's roomiest sides, chose the bonds that DFT repeats, and chose the optimiser's steps. r²SCAN+rVV10 converged every minimum and saddle on its own forces at 400 eV, and relaxed down both sides of each saddle. Vibrations, and the energies that an outcome or a doubt quotes, are also at those settings. The other energies are single points at those structures, at 600 eV and with harder PAW datasets for most non-metals, in r²SCAN+rVV10, r²SCAN, rev-vdW-DF2 and PBE0-D3(BJ), of which the last three may prefer other structures. The top and the products were also tried as a triplet and with opposed spins, in r²SCAN+rVV10.", "cells": "The film is modelled by 5 periodic cells, with no surface, which were chosen from 8 for a low energy and a wide gap. They were quenched from the melt, with springs to keep hot anions from pairing: 5 by the learned potential NEP89, under 1 GPa, at a median of about 8 K/ps. The learned potential PET-MAD-S 1.6 then annealed each briefly and kept whichever of 320 or more local disturbances lowered it, and r²SCAN+rVV10 relaxed it to zero stress. This record uses 3 of them, with their atoms relaxed again in VASP.", "atoms_in_a_cell": {"O": 64, "Si": 16, "Zn": 32}, "check_against_measurements": "These reactions missed our check against the literature, which is thin, and covers only H₂O and H₂ at Si–O, Ge–O, Si–Si and Si–N. With zero-point energies, r²SCAN+rVV10's lowest energies of reaction were 0.5 to 1.6 eV under four measured enthalpies, in silica, a sodium silicate and amorphous silicon, with one sign right. That mean error of 1.1 eV, or 530% of their size, misses both our first mark of 35% and the looser 0.3 eV that replaced it. Looking afterwards, we found each measured value between our lowest and typical ones, so these quickly made cells' most strained bonds are probably weaker than those that such measurements see. Only two of three measured orders were right, as H₂ came out harder to free from silicon than from its nitride. Two barriers met their mark of 25% on average, which says little: H₂'s release from silicon was 36% too high, and SiO₂'s typical barrier for H₂O matched a value that a model only extrapolates from the growth of cracks.", "known_errors": "In 14 such reactions of small molecules, all four functionals put the top too low against CCSD(T), by 0.16 to 0.23 eV on average (12 to 18%). So their agreement doesn't bound the error, and a rate may be 10³ to 10⁴ times too high at 25 °C, though tunnelling would raise the true one. Their energies of reaction were 0.03 to 0.05 eV off (4 to 8%). At 26 bonds in films, none of them a sulphide or selenide, our second DFT code agreed in r²SCAN+rVV10 to about 0.01 eV (1 to 2%). So did a 2×2×2 mesh, but for In₂O₃ and silicon's Si–Si, where it was 0.05 to 0.08 eV higher (3 to 13%). The search can miss the molecule's lowest pose near a bond, which leaves a barrier too low. The rest is by the learned potential. In a cell twice as wide, tops moved by 0.05 eV on average (3%) and products by 0.08 eV (13%), mostly down. The choice of random bonds leaves a typical value unsure by about 0.2 eV (11% of a top, and 27% of an energy of reaction), and a lowest value depends on these cells' few most strained bonds. The search is less sure in a film with a metal. In three of six such cases, twice the effort found a top or products 0.3 to 0.4 eV lower (about half the lowest values' mean size). It moved medians by up to 0.4 eV (45% of their mean size) for H₂O, and by up to 1.9 eV (160%) for HBr in Al₂O₃, so a large molecule's typical values in a dense film mean little.", "definitions": "The molecule H–Y splits across one of the film's bonds M–X, to give M–Y and X–H. Here M is Si, X is O, and Y is the molecule's F. In a silicate X may have no second Si, so that the reaction there cuts no bridge between two Si. Energies over the free gas include the strain of making room in a cell of fixed volume, which a surface would spare, and which can outweigh the bonds' own energies in a dense film or for a large molecule. The molecule reacts alone, inside the film. A second molecule, a surface, a charge or a radical can lower the barrier greatly. Other reactions, as where H goes to an atom that isn't bonded to M, weren't searched, and may be easier or end lower. These products too may lie lower once they have moved further apart. The top is the path's highest saddle, and the barrier counts from the lowest minimum found before it, which is usually the intact molecule near the bond or bound to M. Its way through the film to that minimum isn't included, and may be the slower step. The potential also proposed other forms of the molecule and of the products near the path's two ends, and the ways between those and the path weren't followed. The energy of reaction is that of the products' lowest form found. Where the film relaxed lower once the gas was taken away, energies count from that. Rates are for one bond, by harmonic transition-state theory, with no tunnelling or back reaction. Only the molecule, M, X and X's own H vibrate, none more softly than 60 cm⁻¹. A prefactor goes with the barrier as given, and so holds the zero-point term. The rate at 1 bar is the rate once there times the chance that a molecule is there, in equilibrium with an ideal gas, and free energies have each gas at 1 bar. The film needn't last at these temperatures.", "search": "The cells have 192 such bonds. The potential searched 24 at random, and 24 more whose tops or products were their cell's lowest in a quicker look at the rest. At the random ones it found a saddle at 11, products that didn't last at 6, the molecule splitting at another bond first at 4, the molecule falling apart once it was put there at 2 and no path at 1. Those counts aren't DFT's.", "summary_eV": {"the lowest top over the free gas": {"r²SCAN+rVV10": -0.63, "r²SCAN": -0.42, "rev-vdW-DF2": -0.45, "PBE0-D3(BJ)": -0.45, "note": "Of the 6 bonds studied, the molecule splits at another bond first at 3. By the potential, the molecule splits at another bond first at 4 of 24 random bonds, so it may have easier ways to react. The path's stretches weren't all joined by saddles' own descents, so it may have a further hump."}, "the barrier at the bond with the lowest top": {"r²SCAN+rVV10": 0.63, "r²SCAN": 0.64, "rev-vdW-DF2": 0.44, "PBE0-D3(BJ)": 0.68, "note": "Of the 6 bonds studied, the molecule splits at another bond first at 3. By the potential, the molecule splits at another bond first at 4 of 24 random bonds, so it may have easier ways to react. It counts from a minimum at which the reaction has already begun. The path's stretches weren't all joined by saddles' own descents, so it may have a further hump."}, "the lowest energy of reaction": {"r²SCAN+rVV10": -1.14, "r²SCAN": -0.95, "rev-vdW-DF2": -0.88, "PBE0-D3(BJ)": -0.97}, "a typical top over the free gas": {"note": "Of the 3 typical bonds studied, the molecule splits at another bond first at 2."}, "a typical barrier": {"note": "Of the 3 typical bonds studied, the molecule splits at another bond first at 2."}, "a typical energy of reaction": {"r²SCAN+rVV10": -0.32, "r²SCAN": -0.13, "rev-vdW-DF2": 0.04, "PBE0-D3(BJ)": -0.14, "note": "It's over 3 bonds. The potential found a path of this reaction's own at only 13 of 24 random bonds. M and X stay bonded at 1 of them."}}, "methods_agree_on": {"the sign of the lowest energy of reaction": true, "the sign of a typical energy of reaction": false, "the order of the bonds' tops": true, "the order of their energies of reaction": true}, "bonds": [{"cell": 1, "atoms_M_and_X": [70, 20], "chosen_for": "a low top", "outcome": "The path has one saddle. The lowest minimum before its top is no longer the intact molecule. With the rest of the film held, the reacting atoms have no unstable vibration at the top, so their softest stands in for it, and any rate is rougher.", "over_the_free_gas_and_the_bare_film_eV": {"before the top": {"r²SCAN+rVV10": -1.0, "r²SCAN": -0.79, "rev-vdW-DF2": -0.76, "PBE0-D3(BJ)": -0.83}, "top": {"r²SCAN+rVV10": -0.41, "r²SCAN": -0.19, "rev-vdW-DF2": -0.23, "PBE0-D3(BJ)": -0.19}, "products": {"r²SCAN+rVV10": -0.59, "r²SCAN": -0.38, "rev-vdW-DF2": -0.31, "PBE0-D3(BJ)": -0.36}}, "barrier_eV": {"r²SCAN+rVV10": 0.59, "r²SCAN": 0.6, "rev-vdW-DF2": 0.53, "PBE0-D3(BJ)": 0.64}, "r²SCAN+rVV10": {"zero-point_energies_to_add_eV": {"before the top": 0.05, "top": 0.09, "products": 0.12}, "bare_film": {"M's_neighbours_Å": "O 1.60, O 1.63, O 1.64, O 1.65", "X's_neighbours_Å": "Si 1.64, Zn 1.92, Zn 2.00", "angles_at_X_from_M_degrees": [108, 125], "distances_Å": {"M–X": 1.64}, "Bader_charges": {"M": 3.22, "X": -1.46}, "gap_at_Γ_eV": {"r²SCAN+rVV10": 2.72, "PBE0-D3(BJ)": 4.84}}, "before the top": {"distances_Å": {"M–X": 1.65, "M–Y": 3.21, "Y–H": 1.25, "X–H": 1.1}, "Bader_charges": {"M": 3.23, "X": -1.48, "Y": -0.78, "H": 0.7}, "Y's_neighbours_Å": "Zn 1.94", "other_bonds_changed": {"made": {"O–Zn": 1, "Zn–F(Y)": 1}, "parted": {"O(X)–Zn": 1}}, "gap_at_Γ_eV": {"r²SCAN+rVV10": 2.72, "PBE0-D3(BJ)": 4.83}}, "top": {"distances_Å": {"M–X": 1.74, "M–Y": 1.99, "Y–H": 1.97, "X–H": 0.98}, "Bader_charges": {"M": 3.23, "X": -1.4, "Y": -0.84, "H": 0.66}, "other_bonds_changed": {"made": {"O–Zn": 1, "Zn–F(Y)": 1}, "parted": {"O(X)–Zn": 1}}, "gap_at_Γ_eV": {"r²SCAN+rVV10": 2.66, "PBE0-D3(BJ)": 4.76}}, "products": {"distances_Å": {"M–X": 2.52, "M–Y": 1.64, "Y–H": 2.41, "X–H": 0.98}, "Bader_charges": {"M": 3.23, "X": -1.26, "Y": -0.87, "H": 0.63}, "Y's_neighbours_Å": "Si 1.64", "other_bonds_changed": {"made": {"O–Zn": 1}}, "gap_at_Γ_eV": {"r²SCAN+rVV10": 2.76, "PBE0-D3(BJ)": 4.87}}, "atoms_about_M_at_the_top_Å": "Si(M) 0.00 0.00 0.00; O -1.28 1.00 -0.03; O -0.15 -1.38 -0.86; O 1.13 0.69 -1.08; O(X) 0.98 0.60 1.31; F(Y) -0.61 -1.10 1.55; H(H) 0.49 0.43 2.14; Zn 1.49 -2.40 -0.70; Zn 2.78 -0.06 1.71; Zn -3.17 -0.92 0.17; O -2.18 -2.68 0.21; O -3.00 0.06 1.99; Zn 1.69 3.26 0.97; Zn -1.54 -2.87 2.08; O -0.84 2.34 3.06; O 2.25 2.72 2.76; Zn 0.85 2.32 4.00; O 1.08 0.47 4.62", "rates": {"25 °C": {"log10_prefactor_per_s": 12.0, "log10_rate_once_there_per_s": 2.0, "log10_rate_at_1_bar_per_s": 2.0, "its_range_over_the_methods": [1.1, 3.1], "free_energy_of_reaction_eV": -0.06}, "400 °C": {"log10_prefactor_per_s": 12.6, "log10_rate_once_there_per_s": 8.2, "log10_rate_at_1_bar_per_s": 7.7, "its_range_over_the_methods": [6.2, 7.7], "free_energy_of_reaction_eV": 0.52}, "900 °C": {"log10_prefactor_per_s": 12.8, "log10_rate_once_there_per_s": 10.3, "log10_rate_at_1_bar_per_s": 6.8, "its_range_over_the_methods": [5.9, 6.8], "free_energy_of_reaction_eV": 1.27}}}, "doubts": ["Some of these results are doubtful; see the notes after them."], "notes_on_the_results": {"doubts": ["With the gas taken from the path's start, the film relaxes to a form 0.24 eV over its first, so energies over the bare film may be too high by as much, and the barrier off by as much.", "The path's stretches weren't all joined by saddles' own descents, so it may have a further hump."]}}, {"cell": 1, "atoms_M_and_X": [70, 38], "chosen_for": "a low top", "outcome": "The path has one saddle. The lowest minimum before its top is no longer the intact molecule. With the rest of the film held, the reacting atoms have no unstable vibration at the top, so their softest stands in for it, and any rate is rougher.", "over_the_free_gas_and_the_bare_film_eV": {"before the top": {"r²SCAN+rVV10": -1.26, "r²SCAN": -1.07, "rev-vdW-DF2": -0.89, "PBE0-D3(BJ)": -1.13}, "top": {"r²SCAN+rVV10": -0.63, "r²SCAN": -0.42, "rev-vdW-DF2": -0.45, "PBE0-D3(BJ)": -0.45}, "products": {"r²SCAN+rVV10": -1.11, "r²SCAN": -0.9, "rev-vdW-DF2": -0.74, "PBE0-D3(BJ)": -0.88}}, "barrier_eV": {"r²SCAN+rVV10": 0.63, "r²SCAN": 0.64, "rev-vdW-DF2": 0.44, "PBE0-D3(BJ)": 0.68}, "r²SCAN+rVV10": {"zero-point_energies_to_add_eV": {"before the top": 0.08, "top": 0.09, "products": 0.13}, "bare_film": {"M's_neighbours_Å": "O 1.60, O 1.63, O 1.64, O 1.65", "X's_neighbours_Å": "Si 1.60, Zn 1.93", "angles_at_X_from_M_degrees": [109], "distances_Å": {"M–X": 1.6}, "Bader_charges": {"M": 3.22, "X": -1.5}, "gap_at_Γ_eV": {"r²SCAN+rVV10": 2.72, "PBE0-D3(BJ)": 4.84}}, "before the top": {"distances_Å": {"M–X": 1.63, "M–Y": 3.33, "Y–H": 1.24, "X–H": 1.08}, "Bader_charges": {"M": 3.23, "X": -1.49, "Y": -0.77, "H": 0.7}, "Y's_neighbours_Å": "Zn 1.93", "other_bonds_changed": {"made": {"Zn–F(Y)": 1}}, "gap_at_Γ_eV": {"r²SCAN+rVV10": 2.81, "PBE0-D3(BJ)": 4.93}}, "top": {"distances_Å": {"M–X": 1.7, "M–Y": 2.16, "Y–H": 2.12, "X–H": 1.0}, "Bader_charges": {"M": 3.22, "X": -1.46, "Y": -0.8, "H": 0.67}, "other_bonds_changed": {"made": {"Zn–F(Y)": 1}}, "gap_at_Γ_eV": {"r²SCAN+rVV10": 2.77, "PBE0-D3(BJ)": 4.88}}, "products": {"distances_Å": {"M–X": 2.89, "M–Y": 1.62, "Y–H": 2.25, "X–H": 0.99}, "Bader_charges": {"M": 3.25, "X": -1.29, "Y": -0.87, "H": 0.64}, "Y's_neighbours_Å": "Si 1.62", "other_bonds_changed": {"made": {"O(X)–Zn": 1}}, "gap_at_Γ_eV": {"r²SCAN+rVV10": 2.79, "PBE0-D3(BJ)": 4.91}}, "atoms_about_M_at_the_top_Å": "Si(M) 0.00 0.00 0.00; O -1.44 0.76 -0.16; O 0.93 0.76 1.12; O 0.97 0.43 -1.31; O(X) -0.12 -1.57 -0.66; F(Y) -0.62 -1.23 1.66; H(H) -0.82 -2.15 -0.23; Zn 2.47 -0.18 1.66; Zn 1.58 -2.59 -0.76; Zn -3.22 -0.87 -0.05; O -2.20 -2.77 0.10; O -3.16 -0.07 1.86; Zn -1.62 -2.90 2.05; Zn -1.98 -2.35 -2.49; O 0.93 -4.32 -0.25; O -1.96 -0.85 4.19; Si -3.06 -4.07 -0.50", "rates": {"25 °C": {"log10_prefactor_per_s": 12.5, "log10_rate_once_there_per_s": 1.9, "log10_rate_at_1_bar_per_s": 1.9, "its_range_over_the_methods": [1.0, 5.0], "free_energy_of_reaction_eV": -0.56}, "400 °C": {"log10_prefactor_per_s": 12.8, "log10_rate_once_there_per_s": 8.1, "log10_rate_at_1_bar_per_s": 8.1, "its_range_over_the_methods": [7.5, 8.1], "free_energy_of_reaction_eV": 0.03}, "900 °C": {"log10_prefactor_per_s": 13.0, "log10_rate_once_there_per_s": 10.3, "log10_rate_at_1_bar_per_s": 7.5, "its_range_over_the_methods": [6.6, 7.5], "free_energy_of_reaction_eV": 0.8}}}, "doubts": ["Some of these results are doubtful; see the notes after them."], "notes_on_the_results": {"doubts": ["The path's stretches weren't all joined by saddles' own descents, so it may have a further hump."]}}, {"cell": 2, "atoms_M_and_X": [70, 57], "chosen_for": "being typical", "outcome": "By DFT, the molecule splits at another bond first, so only these products are given, as DFT relaxed them from the potential's. M and X stay bonded in the products.", "over_the_free_gas_and_the_bare_film_eV": {"products": {"r²SCAN+rVV10": -0.31, "r²SCAN": -0.12, "rev-vdW-DF2": 0.01, "PBE0-D3(BJ)": -0.15}}, "r²SCAN+rVV10": {"zero-point_energies_to_add_eV": {"products": 0.05}, "bare_film": {"M's_neighbours_Å": "O 1.61, O 1.64, O 1.64, O 1.64", "X's_neighbours_Å": "Si 1.61, Zn 1.96, Zn 2.34", "angles_at_X_from_M_degrees": [130, 139], "distances_Å": {"M–X": 1.61}, "Bader_charges": {"M": 3.22, "X": -1.5}, "gap_at_Γ_eV": {"r²SCAN+rVV10": 2.75, "PBE0-D3(BJ)": 4.85}}, "products": {"distances_Å": {"M–X": 1.72, "M–Y": 1.91, "Y–H": 2.64, "X–H": 1.09}, "Bader_charges": {"M": 3.24, "X": -1.45, "Y": -0.85, "H": 0.65}, "Y's_neighbours_Å": "Si 1.91, Zn 2.11, Zn 2.18", "other_bonds_changed": {"made": {"Zn–F(Y)": 1}}, "gap_at_Γ_eV": {"r²SCAN+rVV10": 2.77, "PBE0-D3(BJ)": 4.88}}, "atoms_about_M_in_the_products_Å": "Si(M) 0.00 0.00 0.00; O 1.40 0.58 0.66; O 0.19 -0.68 -1.50; O -0.80 1.45 -0.33; O(X) -1.40 -0.48 0.86; F(Y) 0.60 -1.70 0.62; H(H) -1.97 -1.21 0.27; Zn 2.29 -0.83 1.69; Zn -2.70 1.27 0.21; Zn -0.21 -2.58 -1.79; Zn -1.61 -1.13 2.73; O -2.87 -1.92 -0.36; O -0.16 -2.29 3.19; Zn 0.75 -3.44 1.81; O 1.47 -3.48 -1.36; O -2.24 0.59 3.39; Si -3.16 -1.96 -1.93; O 2.63 -2.80 1.72; O -1.02 -4.04 1.11; O -4.32 0.27 0.85; Zn -4.13 -1.65 1.22; O -3.06 -2.42 2.61", "rates": {"25 °C": {"free_energy_of_reaction_eV": 0.17}, "400 °C": {"free_energy_of_reaction_eV": 0.78}, "900 °C": {"free_energy_of_reaction_eV": 1.56}}}}, {"cell": 2, "atoms_M_and_X": [76, 15], "chosen_for": "being typical", "outcome": "The path has 3 saddles. The barrier counts from another minimum of the molecule's, which lies 0.25 eV under the path's start. The molecule rests on another atom than M, and the barrier includes its move from there, where it may split more easily.", "over_the_free_gas_and_the_bare_film_eV": {"before the top": {"r²SCAN+rVV10": -0.24, "r²SCAN": -0.03, "rev-vdW-DF2": 0.01, "PBE0-D3(BJ)": -0.01}, "top": {"r²SCAN+rVV10": 0.76, "r²SCAN": 0.97, "rev-vdW-DF2": 0.9, "PBE0-D3(BJ)": 0.99}, "products": {"r²SCAN+rVV10": -0.15, "r²SCAN": 0.04, "rev-vdW-DF2": 0.25, "PBE0-D3(BJ)": 0.03}}, "barrier_eV": {"r²SCAN+rVV10": 1.0, "r²SCAN": 1.01, "rev-vdW-DF2": 0.89, "PBE0-D3(BJ)": 1.01}, "r²SCAN+rVV10": {"zero-point_energies_to_add_eV": {"before the top": 0.05, "top": 0.1, "products": 0.13}, "top's_imaginary_wavenumber_with_the_rest_of_the_film_held_per_cm": 97, "each_step's_start,_saddle_and_end_over_the_path's_start,_at_the_search's_settings,_eV": [[0.0, 0.08, -0.1], [-0.1, 0.63, 0.55], [0.55, 0.75, -0.15]], "bare_film": {"M's_neighbours_Å": "O 1.63, O 1.64, O 1.65, O 1.65", "X's_neighbours_Å": "Si 1.65, Zn 1.97, Zn 2.01", "angles_at_X_from_M_degrees": [117, 134], "distances_Å": {"M–X": 1.65}, "Bader_charges": {"M": 3.22, "X": -1.47}, "gap_at_Γ_eV": {"r²SCAN+rVV10": 2.75, "PBE0-D3(BJ)": 4.85}}, "before the top": {"distances_Å": {"M–X": 1.65, "M–Y": 5.15, "Y–H": 1.05, "X–H": 3.69}, "Bader_charges": {"M": 3.22, "X": -1.47, "Y": -0.79, "H": 0.71}, "Y's_neighbours_Å": "H 1.05, Zn 2.27", "gap_at_Γ_eV": {"r²SCAN+rVV10": 2.77, "PBE0-D3(BJ)": 4.88}}, "top": {"distances_Å": {"M–X": 2.19, "M–Y": 1.74, "Y–H": 2.03, "X–H": 0.98}, "Bader_charges": {"M": 3.21, "X": -1.31, "Y": -0.87, "H": 0.63}, "other_bonds_changed": {"made": {"O–Zn": 1, "Zn–F(Y)": 1}, "parted": {"O–Zn": 2, "O(X)–Zn": 1}}, "gap_at_Γ_eV": {"r²SCAN+rVV10": 2.71, "PBE0-D3(BJ)": 4.8}}, "products": {"distances_Å": {"M–X": 3.29, "M–Y": 1.65, "Y–H": 1.98, "X–H": 0.97}, "Bader_charges": {"M": 3.24, "X": -1.26, "Y": -0.88, "H": 0.63}, "Y's_neighbours_Å": "Si 1.65, Zn 2.29", "other_bonds_changed": {"made": {"O(X)–Zn": 1, "O–Zn": 1}, "parted": {"O–Zn": 3, "O(X)–Zn": 1}}, "gap_at_Γ_eV": {"r²SCAN+rVV10": 2.71, "PBE0-D3(BJ)": 4.83}}, "atoms_about_M_at_the_top_Å": "Si(M) 0.00 0.00 0.00; O 0.20 0.75 1.44; O -0.09 -1.60 0.39; O 1.38 0.11 -0.92; F(Y) -0.67 1.39 -0.79; O(X) -1.89 -0.57 -0.95; H(H) -2.04 0.13 -1.62; Zn -1.92 2.95 -0.09; Zn -3.52 -0.51 0.16; O -0.11 3.69 0.25; O -3.03 -2.47 0.68; Zn -2.15 -2.02 -2.77; O -2.35 -0.15 -3.52; Si -0.94 -0.15 -4.32; O -3.96 2.15 -0.86", "rates": {"25 °C": {"log10_prefactor_per_s": 11.7, "log10_rate_once_there_per_s": -5.3, "log10_rate_at_1_bar_per_s": -9.2, "its_range_over_the_methods": [-13.0, -9.2], "free_energy_of_reaction_eV": 0.4}, "400 °C": {"log10_prefactor_per_s": 12.3, "log10_rate_once_there_per_s": 4.8, "log10_rate_at_1_bar_per_s": -1.3, "its_range_over_the_methods": [-3.0, -1.3], "free_energy_of_reaction_eV": 0.97}, "900 °C": {"log10_prefactor_per_s": 12.6, "log10_rate_once_there_per_s": 8.3, "log10_rate_at_1_bar_per_s": 1.5, "its_range_over_the_methods": [0.5, 1.5], "free_energy_of_reaction_eV": 1.71}}}}, {"cell": 3, "atoms_M_and_X": [67, 2], "chosen_for": "being typical", "outcome": "By DFT, the molecule splits at another bond first, so only these products are given, as DFT relaxed them from the potential's.", "over_the_free_gas_and_the_bare_film_eV": {"products": {"r²SCAN+rVV10": -0.5, "r²SCAN": -0.32, "rev-vdW-DF2": -0.13, "PBE0-D3(BJ)": -0.31}}, "r²SCAN+rVV10": {"zero-point_energies_to_add_eV": {"products": 0.13}, "bare_film": {"M's_neighbours_Å": "O 1.61, O 1.63, O 1.64, O 1.64", "X's_neighbours_Å": "Si 1.63, Zn 1.89, Zn 1.98", "angles_at_X_from_M_degrees": [122, 129], "distances_Å": {"M–X": 1.63}, "Bader_charges": {"M": 3.22, "X": -1.48}, "gap_at_Γ_eV": {"r²SCAN+rVV10": 2.74, "PBE0-D3(BJ)": 4.85}}, "products": {"distances_Å": {"M–X": 3.21, "M–Y": 1.61, "Y–H": 2.21, "X–H": 0.98}, "Bader_charges": {"M": 3.24, "X": -1.28, "Y": -0.87, "H": 0.63}, "Y's_neighbours_Å": "Si 1.61, Zn 2.30", "other_bonds_changed": {"made": {"O(X)–Zn": 1, "O–Zn": 7}, "parted": {"O–Zn": 7}}, "gap_at_Γ_eV": {"r²SCAN+rVV10": 2.86, "PBE0-D3(BJ)": 4.99}}, "atoms_about_M_in_the_products_Å": "Si(M) 0.00 0.00 0.00; O -0.10 1.11 1.13; O -0.50 -1.41 0.58; F(Y) -1.03 0.41 -1.18; O 1.46 -0.03 -0.71; H(H) 0.66 -0.68 -2.11; Zn 2.56 -1.41 0.06; Zn -1.13 -1.19 2.46; O(X) 0.49 -1.13 -2.97; O 1.55 -3.06 -0.56; Zn -3.20 -0.31 -1.35; Zn 2.56 1.08 -2.21; O -2.56 -1.98 -1.77; O -1.80 3.18 -0.81; Zn -1.43 -1.70 -3.22; O -0.67 1.96 -3.55; O -3.23 1.32 -2.31; Zn 2.07 -2.21 -2.92; O 3.28 -0.65 -2.59; Zn 0.26 0.43 -4.36; O -1.51 -0.31 -4.56; O 2.61 -1.98 -4.81", "rates": {"25 °C": {"free_energy_of_reaction_eV": 0.05}, "400 °C": {"free_energy_of_reaction_eV": 0.64}, "900 °C": {"free_energy_of_reaction_eV": 1.41}}}}, {"cell": 3, "atoms_M_and_X": [70, 7], "chosen_for": "low products", "outcome": "By DFT, the molecule splits at another bond first, so only these products are given, as DFT relaxed them from the potential's.", "over_the_free_gas_and_the_bare_film_eV": {"products": {"r²SCAN+rVV10": -1.14, "r²SCAN": -0.95, "rev-vdW-DF2": -0.88, "PBE0-D3(BJ)": -0.97}}, "r²SCAN+rVV10": {"zero-point_energies_to_add_eV": {"products": 0.1}, "bare_film": {"M's_neighbours_Å": "O 1.61, O 1.61, O 1.65, O 1.66", "X's_neighbours_Å": "Si 1.65, Zn 1.93, Zn 2.29", "angles_at_X_from_M_degrees": [119, 123], "distances_Å": {"M–X": 1.65}, "Bader_charges": {"M": 3.22, "X": -1.48}, "gap_at_Γ_eV": {"r²SCAN+rVV10": 2.74, "PBE0-D3(BJ)": 4.85}}, "products": {"distances_Å": {"M–X": 3.29, "M–Y": 1.63, "Y–H": 3.07, "X–H": 0.97}, "Bader_charges": {"M": 3.23, "X": -1.23, "Y": -0.88, "H": 0.6}, "Y's_neighbours_Å": "Si 1.63", "other_bonds_changed": {"made": {"O–Zn": 5}, "parted": {"O–Zn": 5}}, "gap_at_Γ_eV": {"r²SCAN+rVV10": 2.76, "PBE0-D3(BJ)": 4.86}}, "atoms_about_M_in_the_products_Å": "Si(M) 0.00 0.00 0.00; O 0.15 1.40 0.75; O 1.34 -0.57 -0.69; F(Y) -0.41 -1.05 1.18; O -1.29 -0.23 -0.99; Zn 0.77 -2.45 -1.32; Zn -2.18 -1.93 -0.16; Zn 0.80 1.32 2.60; O(X) 2.07 -1.05 2.33; O -0.81 -3.39 -0.63; H(H) 1.85 -1.19 3.26; O -2.78 -2.22 1.70; Zn 2.89 -2.55 1.52; O 0.26 0.31 4.18; O -0.57 -2.97 3.01; Zn -0.71 -1.36 4.00; O 2.64 1.63 2.98; O 4.30 -1.20 0.91; Zn 3.90 0.02 2.46; O 1.87 -3.59 3.98; O 4.04 -0.27 4.42", "rates": {"25 °C": {"free_energy_of_reaction_eV": -0.62}, "400 °C": {"free_energy_of_reaction_eV": -0.06}, "900 °C": {"free_energy_of_reaction_eV": 0.65}}}}], "run_times": ["r²SCAN+rVV10 relaxation of the film alone, in VASP, 3 runs (112 atoms): 537 to 803 s each on 16 vCPUs (AMD EPYC, Intel Xeon).", "a search for the reaction's paths with the learned potential PET-MAD and D3(BJ), 3 runs (114 atoms): 6,016 to 6,863 s each on 8 vCPUs (Intel Xeon).", "r²SCAN+rVV10 search for the saddle and its two sides, in VASP, with the learned potential PET-MAD choosing the steps, 7 runs (114 atoms): 1,202 to 16,504 s each on 16 vCPUs (AMD EPYC, Intel Xeon).", "r²SCAN+rVV10 relaxation of the products, in VASP, with the learned potential PET-MAD choosing the steps, 6 runs (114 atoms): 292 to 681 s each on 16 vCPUs (AMD EPYC).", "single points in r²SCAN+rVV10, then rev-vdW-DF2, then r²SCAN, then PBE0-D3(BJ), in VASP, 16 runs (2 to 114 atoms): 238 to 4,418 s each on 16 vCPUs (AMD EPYC, Intel Xeon).", "r²SCAN+rVV10 vibrations of the reacting atoms, by finite differences, in VASP, 18 runs (112 to 114 atoms): 1,140 to 3,598 s each on 16 vCPUs (AMD EPYC, Intel Xeon).", "r²SCAN+rVV10 single points with no spin, opposed spins and as a triplet, in VASP, 9 runs (114 atoms): 1,093 to 2,375 s each on 16 vCPUs (AMD EPYC, Intel Xeon).", "r²SCAN+rVV10 relaxation of the film once the gas is taken out, in VASP, with the learned potential PET-MAD choosing the steps, 6 runs (112 atoms): 551 to 2,396 s each on 16 vCPUs (AMD EPYC).", "r²SCAN+rVV10 relaxation and vibrations of the free gas, in VASP (2 atoms): 341 s on 16 vCPUs (Intel Xeon)."]}